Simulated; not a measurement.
{"formula": "GdCo2Si2", "space_group": "I4/mmm", "property": "orbital make-up of the electronic states", "method": {"name": "r²SCAN, with Löwdin's projections of the states", "program": "our DFT code", "known_error": "In our tests on 61 crystals, our DFT code and VASP agreed within 0.05 eV on a centre and 1 point on a share nine times in ten, but another choice of orbitals often changes a share by 10 to 60% of itself, and typically moves a centre by 0.1 eV, or by 0.3 for an early metal's d and 0.7 for a metal's p."}, "notes": ["Our DFT code projects the states on free atoms' orbitals, made orthogonal by Löwdin's method, and our own script averages over energy, so counts and shares are approximate.", "A shell's centre is the mean energy of the middle 80% of its filled states, over all its element's atoms, and its marks are the means around their 10% and 90% points. Its count includes its share of the bonds, so a formally empty shell has one too.", "r²SCAN puts Gd's filled 4f states about 3 eV too high, and its empty ones too low.", "Energies are from the Fermi level, and states are counted down to −12 eV, or −17 for Gd 5d and Si 3p. A shell may have gaps between its marks, so its centre is a mean and needn't be a level. Weight in a distant band can pull a mark far out, and the centre too.", "Densities of states are of both spins, and are converged to about 5%, except beside narrow peaks and in dips. Those at the Fermi level are averaged over about 0.1 eV, so beside a steep edge they take in its tail.", "The rest of the states lies in shells that aren't named, such as most elements' outer s, or in no orbital, as between the atoms. Most metals' empty p shells aren't projected on, so their neighbours' counts and shares take in part of that weight.", "The d shell of Gd is wide enough to take in part of the neighbours' states, so its weight in the filled states and at the Fermi level can be too high.", "These states are calculated without spin–orbit coupling, which would split Gd 4f.", "The remaining notes are on the crystal's structure and ground state.", "r²SCAN can choose the wrong magnetic order in a metal."], "structure": {"cell": {"a": 3.863, "c": 9.795}, "sites": [["Gd", "2a", 0, 0, 0], ["Co", "4d", 0, 0.5, 0.25], ["Si", "4e", 0, 0, 0.3696]], "relaxed_in": "r²SCAN", "starting_structure": "a calculated one from the Materials Project"}, "values": {"filled_shells": {"Gd 5d": {"electrons_per_atom": 2.4, "centre_eV": -3.07, "lower_mark_eV": -8.4, "upper_mark_eV": -0.5}, "Gd 4f": {"electrons_per_atom": 7.1, "centre_eV": -4.79, "lower_mark_eV": -4.9, "upper_mark_eV": -4.6}, "Co 3d": {"electrons_per_atom": 8.0, "centre_eV": -2.13, "lower_mark_eV": -3.9, "upper_mark_eV": -1.0}, "Si 3p": {"electrons_per_atom": 2.9, "centre_eV": -3.67, "lower_mark_eV": -6.3, "upper_mark_eV": -1.5}}, "states_at_the_fermi_level_per_eV_per_atom": 0.4, "mean_states_per_eV_per_atom_in_ranges_from_the_fermi_level": {"−1.5 to 0 eV": 0.81, "−0.3 to 0 eV": 0.37, "0 to 0.3 eV": 0.45, "0 to 1.5 eV": 0.55}, "shares_at_the_fermi_level_percent": {"Co 3d": 52, "Gd 5d": 24, "Si 3p": 14, "Gd 4f": 1, "the rest": 8}, "states_at_the_fermi_level_per_eV_per_atom_of_its_element": {"Gd 5d": 0.48, "Gd 4f": 0.023, "Co 3d": 0.53, "Si 3p": 0.15}}, "ground_state": {"method": "r²SCAN", "program": "our DFT code", "energy_above_hull_meV_per_atom": 0, "magnetic_order": "antiferromagnetic"}, "notes_on_the_results": {"notes": ["Within 1.5 eV of the Fermi level the density of states, per eV and atom and averaged over about 0.1 eV, is highest (1.83) at the lower end of that range. Within 1.5 eV of the Fermi level it is lowest (0.26) at the upper end of that range."]}, "run_times": {"this_property": ["Our DFT code, r²SCAN single point with density of states (10 atoms, 324 k-points, 2,023-point k-mesh for the density of states, spin-polarised): 16 s on 16 vCPUs (AMD EPYC)."]}}